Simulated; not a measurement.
{"formula": "Cs2Pu2Cl7", "space_group": "Cmmm", "property": "relaxed structure and formation energy", "method": {"name": "r²SCAN+U (U = 1 eV on Pu)", "program": "dft", "known_error": "On 18 oxides and halides of Np and Pu in our tests, each left out of the fit of its elements' energies, it missed measured formation enthalpies by 0.04 eV per atom on average, but, partly against estimated enthalpies, it put some halides 0.05 to 0.27 too low."}, "notes": ["A learned potential took the relaxation's first steps, and DFT finished it. No distortion of lower symmetry was looked for, except any that an order of spins or orbitals brings, so the crystal may be unstable against one.", "The values with spin–orbit coupling rest on a further run, with no atom moved and the spins started along c. All the others leave it out.", "The hull is built from a list of measured and predicted phases of these elements, in the same method. Most of those were relaxed by a learned potential and then loosely by DFT, which in a few left the potential's cell as it was.", "The energies of the metals with a U, and of O₂, F₂ and Cl₂, each have a shift that is fitted to measured formation enthalpies.", "The density takes Pu's mass number as 244.", "A label such as Cl1 counts that element's sites, in the structure's order.", "The formation energy is relative to bcc Cs, Pu's fitted energy and Cl₂'s fitted energy.", "Our list of phases has no other structure of this formula, so none was compared.", "In our tests, r²SCAN+U put plutonium's dihalides, Pu₂Cl₅ and Pu₂Br₅ 40 to 110 meV per atom below mixtures of the metal and the trihalide. That is doubtful, since a study of the phase diagram of Pu and PuCl₃ found no lower chloride (Los Alamos report LADC-5728).", "The moments on plutonium are the spins alone, without the orbital moment, which opposes the spin and is usually as large or larger. The real moments on plutonium, and their order, may be quite different, and in many such metals they vanish. With five 5f electrons plutonium's real moment is about 1 μB at most, and with six it is zero, so a larger spin here doesn't mean a larger real moment.", "Plutonium has no stable isotope, so this crystal is radioactive.", "The formation energy isn't corrected for spin–orbit coupling.", "r²SCAN+U can choose the wrong magnetic order, or give one to a crystal that really has none."], "caution": "Some of these results are doubtful; see the notes after them.", "structure": {"cell": {"a": 9.103, "b": 10.631, "c": 7.801}, "sites": [["Cs", "4g", 0.2766, 0, 0], ["Pu", "4j", 0, 0.2204, 0.5], ["Cl", "2c", 0.5, 0, 0.5], ["Cl", "4k", 0, 0, 0.2855], ["Cl", "8m", 0.25, 0.25, 0.2763]], "relaxed_in": "r²SCAN+U (U = 1 eV on Pu)", "before_relaxation": {"source": "a calculated one from the Alexandria database", "space_group": "Cmmm", "cell": {"a": 9.125, "b": 10.565, "c": 7.943}, "sites": [["Cs", "4g", 0.2707, 0, 0], ["Pu", "4j", 0, 0.2211, 0.5], ["Cl", "2c", 0.5, 0, 0.5], ["Cl", "4k", 0, 0, 0.2901], ["Cl", "8m", 0.25, 0.25, 0.2808]]}}, "values": {"formation_energy_eV_per_atom": -2.373, "energy_above_hull_meV_per_atom": 17, "band_gap_eV": 0.0, "states_at_fermi_level_per_eV_per_atom": 0.76, "unenhanced_sommerfeld_coefficient_mJ_per_K2_per_mol_of_atoms": 1.78, "density_g_per_cm3": 4.41, "volume_Å3_per_atom": 34.31, "magnetic_order": "ferromagnetic", "kind_of_order_is_decided_in_this_method": false, "net_moment_μB_per_formula_unit": 11.0, "band_gap_with_spin_orbit_eV": 0.0, "states_at_fermi_level_with_spin_orbit_per_eV_per_atom": 0.84, "dimensions_of_bonding": 3, "is_polar": false, "nearest_neighbours_Å": {"Pu–Cl": 2.88, "Cs–Cl": 3.36}, "neighbours": {"Cs": "6 Cl (2 at 3.36 and 4 at 3.43 Å)", "Pu": "7 Cl (6 at 2.88 and 1 at 2.97 Å)", "Cl1": "2 Pu at 2.97 Å (180° apart)", "Cl2": "2 Pu at 2.88 Å (109° apart) and 2 Cs at 3.36 Å", "Cl3": "2 Pu at 2.88 Å (106° apart) and 2 Cs at 3.43 Å"}, "lowest_mixture_of_other_formulas": [{"formula": "Cs3PuCl6", "space_group": "C2/c", "share_of_atoms": 0.404, "formation_energy_eV_per_atom": -2.399, "structure_is_by_analogy": true}, {"formula": "Cs3Pu4Cl12", "space_group": "Im-3", "share_of_atoms": 0.384, "formation_energy_eV_per_atom": -2.348, "structure_is_from": "Alexandria"}, {"formula": "Pu2Cl5", "space_group": "C2/c", "share_of_atoms": 0.212, "formation_energy_eV_per_atom": -2.451, "structure_is_from": "OQMD"}], "energy_above_that_mixture_meV_per_atom": 17}, "notes_on_the_results": {"notes": ["The states at the Fermi level are averaged over about 0.1 eV. Its bands overlap so little that this average may be what gives it most of them, so they and the Sommerfeld coefficient are only rough.", "Through its 7 Cl, Pu shares edges with 3 Pu, and a corner with 1 Pu. That count leaves out Cs.", "The magnetic order is undecided, since the lowest states are too close to rank with confidence.", "Occupations of the f shells' natural orbitals, out of 1 for each spin, with U = 1 eV on Pu: Pu, majority 1.00 × 3, 0.99 × 2, 0.51, 0.04 and minority 0.03, 0.01 × 6. These 5f orbitals are found without spin–orbit coupling, which would mix them, so the real states are combinations of them.", "The electrons with a U may settle in several states, and this is the lowest that a search found in this cell.", "Any gap is under 0.05 eV, as the valence and conduction bands touch or nearly do.", "The crystal comes out as a metal with its U, which suits insulators: a U favours moments, and an order of charges or orbitals that would open a gap can be missed."]}, "run_times": {"relaxation_and_ground_state": ["The learned potential PET-OMat, first guess at the structure, which DFT may not use (11 atoms): 15 s on 4 vCPUs (Intel Xeon).", "r²SCAN+U single point, 8 runs (11 atoms, spin-polarised): from 32 s (16 k-points, light settings) to 1.7 min (60 k-points, light settings) on 4 vCPUs (Intel Xeon), summing to 8.3 min.", "r²SCAN+U single point, 13 runs (spin-polarised): from 16 s (22 atoms, 30 k-points, light settings) to 77 s (22 atoms, 144 k-points) on 16 vCPUs, summing to 7.7 min.", "r²SCAN+U search for the lowest filling of the orbitals, 2 runs (11 atoms, 8 k-points, spin-polarised, light settings): 17 to 25 s each on 4 vCPUs (Intel Xeon).", "r²SCAN+U relaxation (11 atoms, 96 k-points, spin-polarised, 6 steps): 71 s on 16 vCPUs (Intel Xeon).", "r²SCAN+U single point with band energies, 2 runs (11 atoms, 288 k-points, spin-polarised): 51 s (bands at 8 k-points) and 72 s (bands at 125 k-points) on 16 vCPUs (Intel Xeon).", "r²SCAN+U single point with density of states (11 atoms, 64 k-points, 512-point k-mesh for the density of states, spin-polarised): 42 s on 16 vCPUs (Intel Xeon).", "r²SCAN+U+SOC single point with density of states (11 atoms, 64 k-points, 512-point k-mesh for the density of states): 6.3 min on 16 vCPUs (Intel Xeon).", "Together these used 5.4 vCPU-hours."]}}